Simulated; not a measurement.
{"formula": "Mo2CoB2", "space_group": "Immm", "property": "electron–phonon coupling and superconductivity", "method": {"name": "Harmonic phonons and their coupling to the electrons by linear response in r²SCAN, without spin–orbit coupling, and then the isotropic Eliashberg equations, with an assumed μ* of 0.13, the conventional value (arXiv:cond-mat/9604124), which we take at the phonons' root mean square energy", "program": "dft", "known_error": "In our tests on 39 superconductors it gave 0.3 to 5.5 times the measured transition temperature, and typically 1.3 times, on 20 its λ was typically 1.5 times the value inferred from experiment, and a few metals that hardly superconduct, or don't, got transitions of up to 12 K."}, "notes": ["The mesh of phonons stands for a supercell 11 Å wide. The electrons' smearing of 0.4 eV, with which the phonons were calculated, can hide a weak charge-density wave. For the sums over the Fermi surface, the phonons and their coupling were interpolated onto a much denser mesh.", "A transition temperature of zero means that none was found down to 0.1 K.", "Our own script gets the gap at 0 K, which is Δ and not 2Δ, from the isotropic transition by Mitrović's fit, the coherence length from that gap, and the penetration depth from λ and the plasma energy, as means over directions for a crystal without defects."], "caution": "Some of these results are doubtful; see the notes after them.", "structure": {"cell": {"a": 3.154, "b": 4.538, "c": 7.08}, "sites": [["Mo", "4i", 0, 0, 0.2993], ["Co", "2b", 0, 0.5, 0.5], ["B", "4g", 0, 0.2943, 0]], "relaxed_in": "r²SCAN", "starting_structure": "a calculated one from the Materials Project"}, "values": {"electron_phonon_coupling_lambda": 0.35, "lambda_by_the_element_that_moves": {"Mo": 0.18, "Co": 0.09, "B": 0.07}, "three_lowest_branches_share_of_lambda_percent": 29, "most_strongly_coupled_share_of_the_zone_that_gives_half_of_lambda_percent": 44, "superconducting_temperature_K": 0.17, "superconducting_temperature_at_other_mu_star_K": {"0.10": 0.57, "0.16": 0}, "superconducting_temperature_anisotropic_K": 0.29, "superconducting_temperature_by_mcmillans_formula_K": 0.19, "superconducting_temperature_by_allen_and_dynes_formula_K": 0.19, "superconducting_gap_meV": 0.026, "london_penetration_depth_nm": 54, "coherence_length_nm": 2100, "sommerfeld_coefficient_with_phonon_enhancement_mJ_per_K2_per_mol_of_formula_units": 8.6, "states_of_both_spins_at_fermi_level_per_eV_per_atom": 0.54, "plasma_energy_eV": 4.2, "root_mean_square_fermi_speed_1e6_m_per_s": 0.36, "coupling_weighted_logarithmic_mean_phonon_energy_meV": 32, "coupling_weighted_root_mean_square_phonon_energy_meV": 39, "lambda_times_mean_square_phonon_energy_meV2": 540, "phonon_energy_below_which_half_of_lambda_lies_meV": 27, "highest_phonon_energy_meV": 84}, "ground_state": {"method": "r²SCAN", "program": "dft", "energy_above_hull_meV_per_atom": 0, "magnetic_order": "none"}, "notes_on_the_results": {"notes": ["The anisotropic transition temperature is from equations that let the gap vary over the Fermi surface, and follow the density of states away from the Fermi level. At a quarter of that temperature, the middle 90% of the states at the Fermi level have gaps of 0.025 to 0.061 meV, a spread of 92% of their mean. With a transition under 1 K, that spread is unsure, and isn't among the values.", "With an eighth of the points on the mesh for the Fermi surface, λ comes out 2% lower, and the transition within 0.1 K. The full mesh's density of states is within 3% of the converged one. The phonons' own mesh wasn't refined."]}, "run_times": {"this_property": ["r²SCAN single point, 2 runs (5 atoms): 4 s (192 k-points) and 13 s (1,728 k-points) on 4 vCPUs (AMD EPYC).", "r²SCAN relaxation (5 atoms, 768 k-points, 4 steps): 13 s on 4 vCPUs (AMD EPYC).", "r²SCAN DFPT electron–phonon coupling with its ground state, Boltzmann resistivity and Eliashberg equations (5 atoms, 864 k-points, 32-point q-mesh, 16,384-point fine k- and q-mesh): 21 min on 60 vCPUs (AMD EPYC).", "Together these used 21 vCPU-hours."]}}